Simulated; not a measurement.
{"formula": "Cu2ZnSnS4", "space_group": "P-42m", "property": "orbital make-up of the electronic states", "method": {"name": "r²SCAN, with Löwdin's projections of the states", "program": "our DFT code", "known_error": "In our tests on 61 crystals, our DFT code and VASP agreed within 0.05 eV on a centre and 1 point on a share nine times in ten, but another choice of orbitals often changes a share by 10 to 60% of itself, and typically moves a centre by 0.1 eV, or by 0.3 for an early metal's d and 0.7 for a metal's p."}, "notes": ["Our DFT code projects the states on free atoms' orbitals, made orthogonal by Löwdin's method, and our own script averages over energy, so counts and shares are approximate.", "A shell's centre is the mean energy of the middle 80% of its filled states, over all its element's atoms, and its marks are the means around their 10% and 90% points. Its count includes its share of the bonds, so a formally empty shell has one too.", "In our tests against measurement (in arXiv:1505.05245 and arXiv:2007.11150), r²SCAN put the d states of Zn and Cd 1.6 to 3.2 eV too high.", "Energies are from the valence-band top, and states are counted down to −12 eV, or −17 for Zn 3d, Sn 5s, Sn 5p and S 3p. A shell may have gaps between its marks, so its centre is a mean and needn't be a level. Weight in a distant band can pull a mark far out, and the centre too.", "The shares of the highest filled and the lowest empty state are means over any states that are degenerate with them. Those within 0.3 eV can differ, since a flatter band nearby can outweigh that state.", "The rest of the states lies in shells that aren't named, such as most elements' outer s, or in no orbital, as between the atoms. Most metals' empty p shells aren't projected on, so their neighbours' counts and shares take in part of that weight.", "These states are calculated without spin–orbit coupling, which would split Sn 5p.", "The remaining notes are on the crystal's structure and ground state.", "r²SCAN puts Cu's and Ag's filled d levels too high, so such a compound's gap is typically 0.6 to 1.1 eV too narrow, and can close."], "structure": {"cell": {"a": 5.405, "c": 5.426}, "sites": [["Cu", "2e", 0.5, 0, 0], ["Zn", "1b", 0.5, 0.5, 0.5], ["Sn", "1c", 0, 0, 0.5], ["S", "4n", 0.2578, 0.2578, 0.2345]], "relaxed_in": "r²SCAN", "starting_structure": "a calculated one from the Open Quantum Materials Database"}, "values": {"filled_shells": {"Cu 3d": {"electrons_per_atom": 9.7, "centre_eV": -1.9, "lower_mark_eV": -4.0, "upper_mark_eV": -0.8}, "Zn 3d": {"electrons_per_atom": 10.0, "centre_eV": -7.42, "lower_mark_eV": -7.6, "upper_mark_eV": -6.5}, "Sn 5s": {"electrons_per_atom": 1.2, "centre_eV": -9.24, "lower_mark_eV": -14.8, "upper_mark_eV": -4.6}, "Sn 5p": {"electrons_per_atom": 1.9, "centre_eV": null, "lower_mark_eV": null, "upper_mark_eV": -2.4}, "S 3p": {"electrons_per_atom": 4.9, "centre_eV": -4.21, "lower_mark_eV": -6.7, "upper_mark_eV": -1.2}}, "shares_within_0.3_eV_of_the_valence_band_top_percent": {"Cu 3d": 50, "S 3p": 45, "Sn 5p": 1, "Zn 3d": 1, "the rest": 3}, "shares_within_0.3_eV_of_the_conduction_band_bottom_percent": {"S 3p": 41, "Sn 5s": 35, "Cu 3d": 10, "Sn 5p": 1, "the rest": 14}, "shares_of_the_highest_filled_state_percent": {"S 3p": 49, "Cu 3d": 49, "Zn 3d": 1, "the rest": 1}, "shares_of_the_lowest_empty_state_percent": {"S 3p": 38, "Sn 5s": 37, "Cu 3d": 11, "the rest": 13}}, "ground_state": {"method": "r²SCAN", "program": "our DFT code", "energy_above_hull_meV_per_atom": 6, "magnetic_order": "none"}, "notes_on_the_results": {"notes": ["Part of Sn 5p lies far down, among the s bands, which pull its lower mark down to −14.1 eV, and can pull its centre too, which comes out at −6.81 eV, so neither is given as a value."]}, "run_times": {"this_property": ["Our DFT code, r²SCAN single point with density of states (8 atoms, 6×6×6 k-mesh, 10×10×10 k-mesh for the density of states): 19 s on 16 vCPUs (AMD EPYC)."]}}